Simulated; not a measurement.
{"formula": "CaAlAsO", "space_group": "P6_3mc", "property": "relaxed structure and formation energy", "method": {"name": "r²SCAN", "program": "dft", "known_error": "On compounds other than oxides and halides in our tests, it missed measured formation enthalpies by 0.06 eV per atom and volumes by 1.6% on average. Its competing phases and elements may have used any of our builds. Put on one zero, their energies agreed within 0.13 meV per atom in nine of ten, but about one magnetic run in fifty ended in another state."}, "notes": ["A learned potential took the relaxation's first steps, and DFT finished it. No distortion of lower symmetry was looked for, except any that an order of spins or orbitals brings, so the crystal may be unstable against one.", "The hull is built from a list of measured and predicted phases of these elements, in the same method. Most of those were relaxed by a learned potential and then loosely by DFT, which in a few left the potential's cell as it was.", "The formation energy is relative to fcc Ca, fcc Al, black As (not its usual form) and O₂ molecules.", "Our list of phases has no other structure of this formula, so none was compared.", "The gap in r²SCAN is typically 20 to 30% too narrow, by our tests."], "structure": {"cell": {"a": 3.898, "c": 11.277}, "sites": [["Ca", "2b", "1/3", "2/3", 0], ["Al", "2a", 0, 0, 0.2195], ["As", "2b", "1/3", "2/3", 0.3025], ["O", "2a", 0, 0, 0.0642]], "relaxed_in": "r²SCAN", "before_relaxation": {"source": "a calculated one from the Alexandria database", "space_group": "P6_3mc", "cell": {"a": 3.925, "c": 11.42}, "sites": [["Ca", "2b", "1/3", "2/3", 0], ["Al", "2a", 0, 0, 0.2185], ["As", "2b", "1/3", "2/3", 0.3023], ["O", "2a", 0, 0, 0.0634]]}}, "values": {"formation_energy_eV_per_atom": -2.074, "energy_above_hull_meV_per_atom": 44, "cohesive_energy_eV_per_atom": 4.92, "band_gap_eV": 2.54, "gap_is_direct": false, "least_direct_gap_eV": 2.97, "density_g_per_cm3": 3.54, "volume_Å3_per_atom": 18.54, "magnetic_order": "none", "dimensions_of_bonding": 3, "is_polar": true, "nearest_neighbours_Å": {"Al–O": 1.75, "Ca–O": 2.36, "Al–As": 2.44}, "neighbours": {"Ca": "3 O at 2.36 Å and 3 As at 3.17 Å [1 more As at 3.41 Å]", "Al": "1 O at 1.75 Å and 3 As at 2.44 Å [AlOAs₃ tetrahedron, angles 106 to 113°]", "As": "3 Al at 2.44 Å and 3 Ca at 3.17 Å", "O": "1 Al at 1.75 Å and 3 Ca at 2.36 Å"}, "shortest_distances_of_other_pairs_Å": {"Ca–Al": 3.35, "Ca–Ca": 3.9, "Al–Al": 3.9}, "lowest_mixture_of_other_formulas": [{"formula": "Ca3AlAs3", "space_group": "Pnma", "share_of_atoms": 0.583, "formation_energy_eV_per_atom": -1.268, "structure_is_from": "the Materials Project"}, {"formula": "Al2O3", "space_group": "R-3c", "share_of_atoms": 0.417, "formation_energy_eV_per_atom": -3.308, "structure_is_from": "the Materials Project"}], "energy_above_that_mixture_meV_per_atom": 44}, "notes_on_the_results": {"notes": ["Through its 3 As and 3 O, Ca shares edges with 6 Ca and 3 Al, and corners with 6 Al. Through its 3 As and 1 O, Al shares edges with 3 Ca, and corners with 6 Ca and 6 Al (Al–As–Al 106°).", "No moments survive from a start with parallel spins.", "The band gap is indirect, from Γ to M. The least direct gap lies at Γ."]}, "run_times": {"relaxation_and_ground_state": ["The learned potential PET-MAD, first guess at the structure, which DFT may not use (8 atoms): 17 s on 4 vCPUs (Intel Xeon).", "r²SCAN single point, 2 runs (8 atoms): 10 s (72 k-points, spin-polarised) and 17 s (400 k-points) on 4 vCPUs (AMD EPYC).", "r²SCAN relaxation (8 atoms, 72 k-points, 6 steps): 14 s on 4 vCPUs (AMD EPYC).", "r²SCAN single point with band energies, 2 runs (8 atoms, 72 k-points): 9 s (bands at 18 k-points) and 17 s (bands at 63 k-points) on 4 vCPUs (AMD EPYC).", "Together these used 5.6 vCPU-minutes."]}}